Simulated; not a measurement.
{"formula": "TbRuSi", "space_group": "Pnma", "property": "Mössbauer parameters", "of": {"nucleus": "99Ru"}, "method": {"name": "r²SCAN", "program": "our DFT code", "known_error": "In our tests its isomer shifts missed 11 measured ones by 0.06 mm/s on average, of a range of 1.9."}, "notes": ["The parameters are for atoms at rest. Velocities are for the γ ray of 89.4 keV. The coupling is eQVzz, for the excited level's tabulated quadrupole moment Q of +231 mb (Stone, IAEA, INDC(NDS)-0833, 2021).", "The isomer shift is against Ru metal, from the density at the nucleus by a straight line that is fitted to the measured shifts of 11 sites. Four of those are complex ions, which we calculated in salts of our own choice. We haven't compared this nucleus's calculated couplings with measured ones. Any hyperfine field from the 4f moments of Tb is left out.", "The remaining notes are on the crystal's structure and ground state.", "A real form can lie above another if it is made at high pressure or temperature. DFT can also misrank two forms, as r²SCAN puts rutile above anatase, and hcp Co above bcc.", "Tb is calculated as trivalent, with its 4f electrons held in the core, so their moment and levels are left out. Its PAW file is pslibrary's, regenerated with an added f projector that was set by agreement with VASP."], "caution": "The crystal's structure or ground state is in some doubt; see the notes after the results.", "structure": {"cell": {"a": 7.021, "b": 4.362, "c": 7}, "sites": [["Tb", "4c", 0.0181, 0.25, 0.1856], ["Ru", "4c", 0.3491, 0.25, 0.932], ["Si", "4c", 0.1929, 0.25, 0.6068]], "relaxed_in": "r²SCAN", "starting_structure": "a calculated one from the Materials Project"}, "values": {"sites": {"Ru": {"isomer_shift_mm_per_s": -0.24, "quadrupole_coupling_mm_per_s": 0.59, "Vzz_1e21_V_per_m2": 7.62, "asymmetry": 0.12, "Vzz_axis": "at 18° to its shortest bond (to Si)"}}}, "ground_state": {"method": "r²SCAN", "program": "our DFT code", "energy_above_hull_meV_per_atom": 17, "magnetic_order_without_4f_moments": "none"}, "notes_on_the_results": {"notes": ["By Löwdin's projections, Ru's d orbitals hold 7.51 electrons, and dxy + dx²−y² − (dxz + dyz)/2 − dz² is +0.08, with z along the axis of Vzz. These counts move charge from anions to cations, so they compare only between sites with like neighbours, and to about 0.03 electron. A positive imbalance makes Vzz more positive, but uneven p orbitals, which aren't counted, often outweigh it.", "The remaining notes are on the crystal's structure and ground state.", "The crystal lies 17 meV per atom above another structure of this formula, one built by analogy with a form of GdRuSi, in space group P4/nmm."]}, "run_times": {"this_property": ["Our DFT code, r²SCAN single point with electric field gradients (12 atoms, 882 k-points): 16 s on 16 vCPUs (AMD EPYC).", "Our DFT code, r²SCAN single point with electric field gradients (12 atoms, 400 k-points): 22 s on 4 vCPUs (AMD EPYC).", "Our DFT code, r²SCAN single point (12 atoms, 400 k-points): 31 s on 4 vCPUs (AMD EPYC).", "Together these used 7.8 vCPU-minutes."]}}